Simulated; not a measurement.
{"material": "amorphous Ti₇₉La₁₃Nb₈ oxide", "nominal_atomic_percent": {"La": 4.37, "Nb": 2.69, "O": 66.39, "Ti": 26.55}, "how_its_cells_were_made": "The learned potential PET-MAD-S 1.6 cooled 6 melts of about 100 atoms (starting temperature 2800 to 3300 K) at 61 to 73 K/ps, with its pressure corrected to DFT's, to 45% of their starting temperature, and then to 300 K in a few ps. VASP, in r²SCAN+rVV10 without spin, then relaxed each glass's atoms and volume at 0 K. Springs kept the hot anions from pairing. So fast a quench leaves more disorder than a real glass has, and the composition may really crystallise or unmix.", "cell": "Number 3 of 6. One cell's values scatter about the glass's.", "atoms_in_the_cell": {"La": 5, "Nb": 3, "O": 67, "Ti": 26}, "structure": {"method": "A learned potential's quench, last relaxed in r²SCAN+rVV10 by our DFT code.", "cubic_cell_side_angstrom": 10.733, "positions_angstrom": {"La": [[7.96, 3.99, 2.49], [5.44, 1.43, 5.48], [0.51, 8.45, 3.28], [7.76, 10.38, 8.42], [6.97, 0.21, 1.48]], "Nb": [[0.98, 4.34, 1.93], [2.43, 6.47, 10.42], [10.53, 9.23, 10.44]], "O": [[9.52, 1.0, 5.71], [1.11, 2.39, 9.3], [2.67, 1.5, 4.93], [10.27, 5.23, 2.42], [9.84, 4.77, 5.35], [5.34, 4.51, 1.82], [4.52, 9.93, 6.81], [9.26, 10.52, 3.02], [2.69, 5.16, 1.33], [1.43, 8.09, 10.35], [2.37, 9.76, 2.48], [10.42, 9.62, 8.57], [2.82, 5.71, 8.82], [0.49, 2.63, 1.31], [8.86, 1.73, 1.15], [6.66, 8.14, 7.61], [0.54, 2.7, 6.03], [4.41, 10.69, 3.6], [3.78, 5.3, 4.02], [9.44, 7.26, 9.84], [8.75, 9.33, 6.56], [5.41, 5.5, 8.64], [6.13, 1.33, 7.86], [7.24, 5.58, 4.23], [4.09, 6.97, 0.5], [4.24, 6.64, 6.57], [0.33, 9.76, 5.37], [3.9, 8.39, 4.85], [7.44, 8.7, 2.08], [3.53, 0.7, 9.01], [3.86, 8.65, 9.15], [7.88, 6.31, 1.79], [5.35, 7.31, 2.86], [8.08, 5.19, 9.28], [7.52, 3.04, 4.87], [2.77, 7.32, 2.97], [0.75, 5.45, 0.03], [5.99, 10.29, 9.95], [9.63, 2.66, 3.6], [10.07, 8.19, 1.33], [10.03, 7.21, 6.68], [9.61, 3.71, 10.22], [9.1, 1.55, 9.08], [7.09, 10.69, 4.77], [0.11, 5.21, 8.02], [0.24, 0.18, 0.36], [8.77, 8.11, 4.33], [6.49, 7.92, 5.1], [8.31, 3.43, 7.11], [3.04, 2.06, 1.98], [6.68, 7.58, 10.26], [4.42, 2.96, 4.01], [6.72, 2.91, 9.87], [8.59, 9.61, 10.57], [1.91, 8.57, 7.32], [7.62, 6.02, 6.9], [5.41, 4.18, 6.36], [0.86, 0.78, 3.56], [4.87, 9.39, 1.36], [1.14, 6.95, 5.0], [1.83, 0.54, 7.2], [3.23, 3.02, 6.76], [6.43, 2.13, 2.68], [5.1, 1.63, 0.55], [1.6, 3.88, 3.66], [4.02, 3.19, 8.97], [2.35, 5.12, 6.11]], "Ti": [[7.07, 4.56, 5.81], [3.14, 9.85, 7.95], [0.38, 5.62, 6.22], [5.22, 1.81, 9.43], [5.13, 8.18, 6.31], [8.18, 3.25, 8.97], [8.27, 7.75, 0.71], [10.11, 1.37, 2.47], [8.75, 10.23, 4.8], [4.84, 2.74, 2.06], [8.14, 7.64, 6.11], [2.51, 2.05, 8.25], [4.23, 5.95, 2.24], [0.93, 0.98, 5.56], [10.02, 5.51, 9.56], [0.17, 8.82, 6.95], [3.97, 8.94, 2.95], [9.4, 2.88, 5.58], [6.85, 6.44, 8.69], [2.99, 6.69, 4.94], [10.4, 1.96, 10.34], [5.15, 8.72, 10.44], [2.92, 3.57, 4.88], [2.74, 0.78, 3.14], [3.99, 4.75, 7.57], [7.17, 7.3, 3.31]]}}, "density": {"method": "The volume that VASP's r²SCAN+rVV10 gave after the learned potential's quench.", "known_error": "It was 4% from the measured density (root mean square) in 45 oxide glasses and dense films.", "g_per_cm3": 4.42}, "thermal_conductivity": {"method": "Calculated by the harmonic theory of Allen and Feldman, in r²SCAN+rVV10 without spin, by our plane-wave PAW DFT code. That relaxed the cell's atoms again at its volume, to 0.003 eV/Å, and found its force constants by perturbation theory, at 500 eV and Γ. They were interpolated to 4×4×4 wavevectors, with the long-ranged forces of the Born charges. A mode's diffusivity sums its couplings to the others by the heat flux, and we gave that sum's delta function a Gaussian's standard deviation of 1.2 meV, which is four spacings of the lower half of the modes. The modes have Bose–Einstein statistics, and the structure is frozen at every temperature. Anharmonicity, the long free paths of sound waves, any electrons' heat and a film's interfaces are left out.", "known_error": "It usually reads low, and it failed its check on films. For about 55 bulk oxide glasses at room temperature, it gave a median 0.8 of the measured value, and 0.65 to 1.1 for eight in ten. About a quarter of those were measured as diffusivities, which we multiplied by our own heat capacities. For 19 oxide and nitride films the median was 0.8 too, but that range was 0.5 to 1.6, and it predicted the changes between one laboratory's films no better than assuming none. In–Zn and In–Ga–Zn oxides read 0.45 to 0.75, and no oxide of Hf or Zr could be checked. Other temperatures are nearly unchecked, and the cold values can be much lower still, as Si₃N₄'s was at 100 K.", "at_300_k_w_per_m_k": 1.04, "along_x_y_and_z_at_300_k_w_per_m_k": [1.06, 1.03, 1.02], "by_temperature_w_per_m_k": {"100 K": 0.466, "150 K": 0.683, "200 K": 0.842, "250 K": 0.956, "300 K": 1.04, "400 K": 1.14, "500 K": 1.2, "600 K": 1.23}}, "dielectric_response": {"method": "Perturbation theory in r²SCAN+rVV10 by our DFT code, on a shifted 2×2×2 mesh, with the ions' part from the harmonic modes at Γ. One soft mode can dominate that part in a cell.", "known_error": "These weren't themselves checked against measurements. In 356 oxide cells both constants were a median 2% above those of a method in VASP, whose static constant erred by about 25% against measured oxides. That one was 1.6 to 1.8 times too high for five of nine films with much La or Zr, and only 0.4 to 0.6 of the four highest measured constants, those of Nb₂O₅, SrTa₂O₆, LaLuO₃ and a bismuth borate.", "electronic_dielectric_constant": 5.17, "static_dielectric_constant": 26.0, "mean_born_charges_e": {"La": 4.58, "Nb": 6.01, "O": -2.61, "Ti": 5.15}}, "run_times": ["r²SCAN+rVV10 relaxation, perturbation theory with a field and Allen–Feldman sums in our DFT code (101 atoms): 544 s on 16 vCPUs (AMD EPYC)."]}